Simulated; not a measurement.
{"formula": "Sc2Zr4Ge3C3", "space_group": "C2/c", "property": "plasma frequency and Fermi velocity", "method": {"name": "r²SCAN", "program": "The DFT code and BoltzTraP2 26.3.1", "known_error": "In our tests on 28 metals, its plasma frequencies missed the measured ones by 13% in the median and were mostly too high, most of all in the magnets Fe and FeSn, at 1.7 and 2.6 times the measured."}, "notes": ["BoltzTraP2 interpolated the bands from 1116 irreducible k-points. The sums over the Fermi surface are at 300 K, without spin–orbit coupling. The plasma frequency is Drude's, unscreened. All electrons are taken to have one mean free path λ, which isn't calculated. Correlations that make electrons heavier are left out."], "structure": {"cell": {"a": 10.037, "b": 5.81, "c": 14.106, "beta": 103.78}, "sites": [["Sc", "8f", 0.0509, 0.0864, 0.9081], ["Zr", "8f", 0.1157, 0.4164, 0.0913], ["Zr", "8f", 0.2235, 0.4185, 0.4087], ["Ge", "4e", 0, 0.5297, 0.25], ["Ge", "8f", 0.145, 0.0997, 0.2506], ["C", "4c", 0.25, 0.25, 0], ["C", "8f", 0.0849, 0.2556, 0.5005]], "relaxed_in": "r²SCAN", "starting_structure": "a calculated one from the Open Quantum Materials Database"}, "values": {"plasma_frequency_eV": 2.84, "rms_fermi_velocity_1e5_m_per_s": 4.48, "resistivity_times_mean_free_path_1e-16_ohm_m2": 28.0, "lowest_plasma_frequency_eV": 1.7, "highest_plasma_frequency_eV": 3.29, "resistivity_times_mean_free_path_along_best_axis_1e-16_ohm_m2": 21.3, "resistivity_times_mean_free_path_along_worst_axis_1e-16_ohm_m2": 72.2}, "ground_state": {"method": "r²SCAN", "program": "dft", "energy_above_hull_meV_per_atom": 76, "magnetic_order": "none"}, "notes_on_the_results": {"notes": ["The plasma frequency is 3.29 eV along b, 3.25 along a and 1.70 normal to the ab plane, with a root mean square of 2.84. On their own k-mesh, these sums have 0.26 states per eV and atom at the Fermi level.", "The resistivity times λ is 21.3 × 10⁻¹⁶ Ω m² along b, 21.6 at 2° from a and 72.2 at 2° from the normal to the ab plane, with a harmonic mean of 28.0."]}, "run_times": {"this_property": ["r²SCAN single point with band energies, 8 runs (24 atoms, 120 k-points): from 12 s (bands at 57 k-points) to 3.4 min (bands at 558 k-points) on 16 vCPUs, summing to 15 min.", "BoltzTraP2, band interpolation and Boltzmann transport, 4 runs (24 atoms, 6 bands): from 2 s (164 irreducible k-points) to 6 s (1,116 irreducible k-points) on 4 vCPUs (AMD EPYC), summing to 15 s.", "Together these used 4.0 vCPU-hours."]}}